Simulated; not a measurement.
{"formula": "C16H6O10V2", "space_group": "I4_122", "property": "effective masses", "method": {"name": "r²SCAN+rVV10 without spin–orbit coupling or phonons, as the bare bands' conductivity masses, averaged over each edge's carriers at 300 K", "program": "The DFT code and BoltzTraP2 26.3.1", "known_error": "We have no test on magnets, whose masses depend strongly on the functional."}, "notes": ["A carrier's mass is the harmonic mean over directions.", "The distance to the next band is the least at one k-point, among the states within 0.1 eV of the edge.", "A density-of-states mass is that of one band with both spins which would hold as many carriers.", "The moments are held in their order, which a real crystal may have lost at 300 K. Another order, even of nearly the same energy, can halve or double a heavy mass.", "Values are capped at 50 mₑ. A heavier mass is only rough, and the interpolation's noise can make it far too light.", "Coordinates of k are in the reciprocal axes of the conventional cell.", "The remaining notes are on the crystal's structure and ground state.", "Without a U, the gap in r²SCAN+rVV10 of a compound with moments on an open d shell can be several times too narrow.", "r²SCAN+rVV10 can choose the wrong magnetic order, or give one to a crystal that really has none."], "caution": "Some of these results are doubtful; see the notes after them.", "structure": {"cell": {"a": 15.008, "c": 11.866}, "sites": [["V", "8e", 0.1983, 0.8017, 0], ["H", "8c", 0, 0, 0.1098], ["H", "16g", 0.0707, 0.6245, 0.8288], ["C", "8c", 0, 0, 0.201], ["C", "8c", 0, 0, 0.4381], ["C", "16g", 0.0402, 0.5689, 0.8721], ["C", "16g", 0.0422, 0.5677, 0.9893], ["C", "16g", 0.0924, 0.6391, 0.0481], ["O", "8f", 0.7594, 0.25, 0.125], ["O", "16g", 0.1044, 0.711, -0.0062], ["O", "16g", 0.12, 0.6232, 0.146]], "relaxed_in": "r²SCAN+rVV10", "starting_structure": "a measured one from the Crystallography Open Database"}, "values": {"electron_mass_mₑ": 1.3, "electron_masses_by_direction_mₑ": {"in the ab plane": "over 50", "along c": 0.43}, "electron_density_of_states_mass_mₑ": 2.3, "effective_density_of_conduction_states_at_300_K_per_cm3": 8.7e+19, "conduction_bottom_at": "Γ", "distance_to_the_next_conduction_band_of_its_spin_eV": 0.18, "distance_to_the_conduction_bottom_of_the_other_spin_eV": 0.76, "hole_mass_mₑ": 2.1, "hole_masses_by_direction_mₑ": {"in the ab plane": "over 50", "along c": 0.69}, "hole_density_of_states_mass_mₑ": 3.1, "effective_density_of_valence_states_at_300_K_per_cm3": 1.4e+20, "valence_top_at": "zone-boundary point k = (1, 0, 0)", "distance_to_the_next_valence_band_of_its_spin_eV": 0.25, "distance_to_the_valence_top_of_the_other_spin_eV": 1.3}, "ground_state": {"method": "r²SCAN+rVV10", "program": "dft", "energy_above_hull_meV_per_atom": 181, "magnetic_order": "ferromagnetic", "kind_of_order_is_decided_in_this_method": false}, "notes_on_the_results": {"notes": ["Electrons, whose edge lies at Γ: 130 mₑ in the ab plane and 0.43 along c, with a harmonic mean of 1.27. Their density-of-states mass, that of one band with both spins which would hold as many carriers as all their valleys do, is 2.28 mₑ. At the edge's own wavevector, the next band of its spin lies 0.21 eV higher. Among the states within 0.1 eV of the edge, that vertical distance falls to about 0.18 eV. The other spin's edge lies about 0.76 eV higher.", "The valence band comes within 0.02 eV of its top at Γ too.", "Holes, whose edge lies at the zone-boundary point k = (1, 0, 0): 1600 mₑ in the ab plane and 0.69 along c, with a harmonic mean of 2.06. Their band comes within 0.02 eV of that edge at Γ, where the gap counts as direct. Their density-of-states mass, that of one band with both spins which would hold as many carriers as all their valleys do, is 3.14 mₑ. At the edge's own wavevector, the next band of its spin lies 0.43 eV lower. Among the states within 0.1 eV of the edge, that vertical distance falls to about 0.25 eV. The other spin's edge lies about 1.30 eV lower.", "The gap of these bands, 0.13 eV, is well under HSE06's, 2.11, but HSE06 can overstate the gaps of such compounds, so either may be the nearer.", "The real crystal may be a metal, without these band edges.", "The remaining notes are on the crystal's structure and ground state.", "The magnetic order is undecided, since the lowest states are too close to rank with confidence."]}, "run_times": {"this_property": ["r²SCAN+rVV10 single point with band energies, 7 runs (68 atoms, 96 k-points, spin-polarised): from 1.9 min (bands at 1 k-point) to 8.8 min (bands at 320 k-points) on 16 vCPUs (AMD EPYC), summing to 35 min.", "BoltzTraP2, band interpolation and Boltzmann transport (68 atoms, 5 bands, 437 irreducible k-points): 5 s on 4 vCPUs (AMD EPYC).", "Together these used 9.4 vCPU-hours."]}}